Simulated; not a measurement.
{"material": "Ti₃AlC₂ on c-BN(001)", "family": "contacts to nitride semiconductors", "design": {"semiconductor": "c-BN", "face": "(001)", "contact": "Ti3AlC2"}, "name": "Ti₃AlC₂ on c-BN(001)", "semiconductor": "c-BN", "semiconductor_face": "(001)", "contact": "Ti3AlC2", "contact_structure": "MAX phase", "contact_space_group": "P6_3/mmc", "spin": "none, so any magnetic order is left out", "terminating_element": null, "segregated_element": null, "method": "Periodic cells of alternating semiconductor and contact, each with two interfaces and its own orientation of the contact, which takes the strain. The learned potential PET-MAD chose each cell's endings and arrangement. Our DFT code then relaxed all but the semiconductor's middle in r²SCAN (PAW, 480 eV). A barrier joins r²SCAN's Fermi level to the bulk's HSE06 band edges through the electrostatic potential in that middle, with spin–orbit coupling in the valence edge. It and the interface energy are means of the cell's two interfaces. The interface energy is against the bulk semiconductor and the strained contact, whose strain energy is the learned potential's, at the chemical potentials given, which are in the middle of any range that is left free, and against the pure element for any added atoms. That with no reservoir has each cell at the potentials that favour it least, of those that the two crystals allow. A relaxation has settled once its forces are under 0.12 eV/Å and the next step promises under 0.03 eV, or once they are under 0.35 eV/Å and two steps have gained under 0.03 eV.", "check_against_measurements": {"summary": "This method failed its comparison with measurements on such contacts. Against published electron barriers of 13 contacts on GaN and AlN, it was 1.16 eV off (root mean square), though studies of n-type and p-type layers differ by more than that among themselves. Within one study, the difference between two contacts was 1.00 eV off, which is worse than the 0.42 eV of predicting none. AlGaN₂, BN, most compounds and interface energies are unchecked. That comparison came before the search was made to favour stoichiometric faces, and a rerun of most of its cases was still worse than predicting none. The calculated gaps of GaN and AlN are 3.15 and 5.61 eV, against a measured 3.43 (Liu et al., MRS Proceedings) and 6.02 (Physical Review B 82, 075208, 2010). So these values are this method's, and aren't known to be a real contact's.", "properties": {}}, "notes": ["with one cell, the barrier is that of the arrangement found, and another search could give a different one", "every interface is clean and at 0 K; the search lets the outer 3 to 4 Å of each crystal mix, which for a reactive metal can take up most or all of the contact, as that may be only 11 Å thick", "the search is short and can miss the lowest arrangement, and the barriers have no image lowering or band bending", "the k-mesh is shifted to leave out the zone's centre, so states at a band's very edge aren't sampled; a negative barrier means that the Fermi level lies in the band, and its size is rough", "VASP supplied the band edges' small steps from the k-mesh to the true extrema, and the spin–orbit shift", "in choosing the cells, any more or less N than a stoichiometric face has was priced at whichever end of the semiconductor's range of chemical potentials favours it least"], "electron_barrier_eV": 2.08, "hole_barrier_eV": 3.7, "hse06_band_gap_eV": 5.78, "interface_energy_J_per_m2": 0.37, "interface_energy_with_no_reservoir_J_per_m2": 3.08, "values_are": "means over the cells", "cells_without_a_result": 0, "barrier_standard_error_eV": 0.89, "barrier_standard_error_is": "from the difference between a cell's two interfaces", "chemical_potentials_against_the_elements_eV": {"B": -1.32, "N": -1.32, "Ti": -0.62, "Al": -1.86, "C": -0.93}, "cells": [{"contact_face": "(0001)", "contact_strains_percent": [-0.1, -3.9], "area_angstrom2": 39.2, "formula": "C30Al10B54N57Ti45", "electron_barrier_eV": 2.08, "hole_barrier_eV": 3.7, "interface_energy_J_per_m2": 0.37, "rough_electron_barriers_at_the_semiconductors_upper_and_lower_faces_from_the_field_in_its_middle_eV": [1.19, 2.96], "k_mesh": [6, 4, 1], "largest_force_eV_per_angstrom": 0.339, "relaxation_settled": true, "thickest_mixed_layer_angstrom": 0.0, "contact_atoms": 85, "contact_atoms_over_3.6_angstrom_from_the_semiconductors": 65, "structure_from_the_learned_potential": {"lattice_angstrom": [[-5.11, 0.0, 0.0], [-2.555, -7.665, 0.0], [-1.196, -2.306, 42.965]], "species": ["Ti", "Ti", "Ti", "Ti", "Ti", "C", "C", "C", "C", "C", "Ti", "Ti", "Ti", "Ti", "Ti", "N", "N", "N", "N", "B", "B", "B", "B", "B", "B", "N", "N", "N", "N", "N", "N", "B", "B", "B", "B", "B", "B", "N", "N", "N", "N", "N", "N", "B", "B", "B", "B", "B", "B", "N", "N", "N", "N", "N", "N", "B", "B", "B", "B", "B", "B", "N", "N", "N", "N", "N", "N", "B", "B", "B", "B", "B", "B", "N", "N", "N", "N", "N", "N", "B", "B", "B", "B", "B", "B", "N", "N", "N", "N", "N", "N", "B", "B", "B", "B", "B", "B", "N", "N", "N", "N", "N", "N", "B", "B", "B", "B", "B", "B", "N", "N", "N", "N", "N", "N", "B", "B", "B", "B", "B", "B", "N", "N", "N", "N", "N", "Ti", "Ti", "Ti", "Ti", "Ti", "C", "C", "C", "C", "C", "Ti", "Ti", "Ti", "Ti", "Ti", "C", "C", "C", "C", "C", "Ti", "Ti", "Ti", "Ti", "Ti", "Al", "Al", "Al", "Al", "Al", "Ti", "Ti", "Ti", "Ti", "Ti", "C", "C", "C", "C", "C", "Ti", "Ti", "Ti", "Ti", "Ti", "C", "C", "C", "C", "C", "Ti", "Ti", "Ti", "Ti", "Ti", "Al", "Al", "Al", "Al", "Al", "Ti", "Ti", "Ti", "Ti", "Ti", "C", "C", "C", "C", "C"], "cartesian_positions_angstrom": [[-3.914, -7.661, -12.011], [-3.899, -1.55, -11.963], [-6.455, -6.107, -11.963], [-1.363, -3.072, -11.943], [-3.919, -4.584, -11.943], [-5.6, -7.661, -10.769], [-5.611, -1.567, -10.68], [-3.058, -6.09, -10.681], [-5.63, -4.596, -10.621], [-3.075, -3.062, -10.622], [-7.364, -7.66, -9.664], [-2.166, -1.474, -9.515], [-4.721, -6.18, -9.514], [-4.806, -3.133, -9.457], [-2.25, -4.52, -9.458], [-3.815, -7.667, -8.185], [-1.317, -2.76, -8.112], [-3.867, -4.903, -8.112], [-3.755, -0.0, -8.078], [-5.091, -0.0, -7.272], [-5.064, -7.664, -7.269], [-5.263, -2.594, -7.158], [-2.709, -5.069, -7.155], [-4.969, -5.067, -7.135], [-2.412, -2.598, -7.13], [-5.112, -1.296, -6.343], [-2.554, -6.369, -6.344], [-2.536, -1.292, -6.324], [-5.095, -6.375, -6.326], [-5.133, -3.831, -6.266], [-2.578, -3.834, -6.262], [-3.83, -1.282, -5.43], [-6.386, -6.375, -5.428], [-3.826, -6.388, -5.406], [-1.267, -1.27, -5.4], [-3.844, -3.82, -5.355], [-1.286, -3.841, -5.36], [-6.392, -7.662, -4.532], [-3.829, -7.66, -4.514], [-3.832, -2.541, -4.501], [-1.276, -2.549, -4.499], [-6.39, -5.115, -4.499], [-3.83, -5.117, -4.498], [-5.109, -5.118, -3.596], [-5.107, -2.547, -3.598], [-2.554, -5.117, -3.595], [-2.554, -2.546, -3.596], [-2.561, 0.001, -3.619], [0.004, 0.001, -3.614], [-5.11, -3.832, -2.71], [-5.11, -1.278, -2.71], [-2.555, -3.832, -2.71], [-2.555, -1.278, -2.71], [-5.11, -6.387, -2.71], [-2.555, -6.387, -2.71], [-3.832, -6.387, -1.807], [-3.832, -3.832, -1.807], [-6.387, -6.387, -1.807], [-1.278, -3.832, -1.807], [-1.278, -1.278, -1.807], [-3.832, -1.278, -1.807], [-3.832, -5.11, -0.903], [-3.832, -2.555, -0.903], [-6.387, -5.11, -0.903], [-1.278, -2.555, -0.903], [-1.278, 0.0, -0.903], [-3.832, 0.0, -0.903], [0.0, 0.0, 0.0], [-2.555, -5.11, 0.0], [-2.555, 0.0, 0.0], [-5.11, -5.11, 0.0], [-5.11, -2.555, 0.0], [-2.555, -2.555, 0.0], [-2.555, -6.387, 0.903], [-2.555, -3.832, 0.903], [-5.11, -6.387, 0.903], [-5.11, -3.832, 0.903], [-5.11, -1.278, 0.903], [-2.555, -1.278, 0.903], [-3.832, -1.278, 1.807], [-6.387, -6.387, 1.807], [-1.278, -1.278, 1.807], [-3.832, -6.387, 1.807], [-3.832, -3.832, 1.807], [-1.278, -3.832, 1.807], [-3.832, 0.0, 2.71], [-6.387, -5.11, 2.71], [-1.278, 0.0, 2.71], [-3.832, -5.11, 2.71], [-3.832, -2.555, 2.71], [-1.278, -2.555, 2.71], [-2.552, -2.561, 3.602], [-2.555, 0.004, 3.598], [-5.111, -2.558, 3.603], [0.002, 0.006, 3.6], [-2.555, -5.099, 3.596], [-5.109, -5.102, 3.602], [-2.554, -6.378, 4.516], [-2.549, -1.275, 4.514], [-5.113, -1.277, 4.519], [-5.107, -3.831, 4.519], [-5.108, -6.383, 4.517], [-2.551, -3.834, 4.517], [-1.281, -1.294, 5.396], [-3.827, -6.365, 5.39], [-3.825, -1.3, 5.387], [-6.389, -6.369, 5.388], [-6.382, -3.833, 5.405], [-3.832, -3.828, 5.405], [-6.385, -5.113, 6.342], [-3.833, -7.655, 6.338], [-3.83, -0.008, 6.333], [-3.832, -2.555, 6.343], [-1.27, -2.555, 6.343], [-3.836, -5.106, 6.339], [-5.11, -0.265, 7.116], [-5.113, -7.4, 7.122], [-2.558, -5.168, 7.139], [-2.552, -2.489, 7.137], [-5.116, -5.079, 7.325], [-5.112, -2.581, 7.323], [-5.151, -1.161, 8.194], [-5.15, -6.506, 8.197], [-5.14, -3.829, 8.221], [-2.56, -5.376, 8.498], [-2.56, -2.286, 8.496], [-1.682, -3.828, 9.663], [-1.637, -0.848, 9.679], [-6.747, -6.807, 9.679], [-4.198, -5.348, 9.697], [-4.197, -2.306, 9.697], [-3.379, -0.752, 10.813], [-3.379, -6.907, 10.814], [-5.94, -5.361, 10.859], [-0.83, -2.298, 10.859], [-3.384, -3.83, 10.878], [-5.091, -6.907, 12.12], [-5.092, -0.75, 12.12], [-5.105, -3.828, 12.138], [-2.549, -2.292, 12.143], [-2.549, -5.366, 12.144], [-4.251, -2.294, 13.461], [-1.692, -0.761, 13.454], [-6.802, -6.897, 13.454], [-4.251, -5.364, 13.461], [-1.698, -3.829, 13.462], [-0.856, -2.294, 14.553], [-3.41, -0.762, 14.551], [-3.41, -6.895, 14.552], [-5.966, -5.364, 14.553], [-3.411, -3.829, 14.556], [-5.126, -3.831, 16.856], [-2.57, -2.296, 16.856], [-5.124, -0.764, 16.855], [-5.124, -6.897, 16.855], [-2.57, -5.365, 16.856], [-0.858, -2.305, 19.156], [-3.413, -0.772, 19.156], [-3.413, -6.904, 19.156], [-5.968, -5.371, 19.156], [-3.413, -3.838, 19.155], [-4.255, -2.305, 20.255], [-1.7, -0.772, 20.255], [-6.81, -6.904, 20.255], [-4.255, -5.371, 20.255], [-1.7, -3.838, 20.255], [-5.103, -3.836, 21.566], [-2.548, -2.303, 21.566], [-5.103, -0.77, 21.566], [-5.103, -6.902, 21.566], [-2.548, -5.369, 21.566], [-0.84, -2.304, 22.877], [-3.395, -0.771, 22.877], [-3.395, -6.903, 22.876], [-5.95, -5.37, 22.876], [-3.395, -3.837, 22.877], [-4.236, -2.304, 23.978], [-1.682, -0.771, 23.977], [-6.791, -6.903, 23.977], [-4.236, -5.37, 23.977], [-1.682, -3.837, 23.977], [-5.08, -3.837, 26.28], [-2.524, -2.301, 26.279], [-5.08, -0.766, 26.28], [-5.081, -6.9, 26.282], [-2.526, -5.369, 26.282], [-4.24, -2.302, 28.575], [-1.684, -0.766, 28.581], [-6.799, -6.899, 28.586], [-4.244, -5.37, 28.586], [-1.684, -3.838, 28.581], [-0.837, -2.303, 29.666], [-3.397, -0.764, 29.672], [-3.404, -6.898, 29.686], [-5.959, -5.373, 29.686], [-3.396, -3.842, 29.672]]}, "structure_relaxed_in_r2scan": {"lattice_angstrom": [[-5.11, 0.0, 0.0], [-2.555, -7.665, 0.0], [-1.166, -2.308, 42.927]], "species": ["Ti", "Ti", "Ti", "Ti", "Ti", "C", "C", "C", "C", "C", "Ti", "Ti", "Ti", "Ti", "Ti", "N", "N", "N", "N", "B", "B", "B", "B", "B", "B", "N", "N", "N", "N", "N", "N", "B", "B", "B", "B", "B", "B", "N", "N", "N", "N", "N", "N", "B", "B", "B", "B", "B", "B", "N", "N", "N", "N", "N", "N", "B", "B", "B", "B", "B", "B", "N", "N", "N", "N", "N", "N", "B", "B", "B", "B", "B", "B", "N", "N", "N", "N", "N", "N", "B", "B", "B", "B", "B", "B", "N", "N", "N", "N", "N", "N", "B", "B", "B", "B", "B", "B", "N", "N", "N", "N", "N", "N", "B", "B", "B", "B", "B", "B", "N", "N", "N", "N", "N", "N", "B", "B", "B", "B", "B", "B", "N", "N", "N", "N", "N", "Ti", "Ti", "Ti", "Ti", "Ti", "C", "C", "C", "C", "C", "Ti", "Ti", "Ti", "Ti", "Ti", "C", "C", "C", "C", "C", "Ti", "Ti", "Ti", "Ti", "Ti", "Al", "Al", "Al", "Al", "Al", "Ti", "Ti", "Ti", "Ti", "Ti", "C", "C", "C", "C", "C", "Ti", "Ti", "Ti", "Ti", "Ti", "C", "C", "C", "C", "C", "Ti", "Ti", "Ti", "Ti", "Ti", "Al", "Al", "Al", "Al", "Al", "Ti", "Ti", "Ti", "Ti", "Ti", "C", "C", "C", "C", "C"], "cartesian_positions_angstrom": [[-3.919, -7.661, -12.011], [-3.908, -1.546, -11.972], [-6.465, -6.115, -11.971], [-1.359, -3.069, -11.961], [-3.914, -4.59, -11.96], [-5.605, -7.663, -10.765], [-5.617, -1.559, -10.696], [-3.063, -6.101, -10.697], [-5.626, -4.601, -10.633], [-3.071, -3.059, -10.634], [-7.341, -7.662, -9.679], [-2.168, -1.482, -9.542], [-4.722, -6.175, -9.54], [-4.804, -3.126, -9.49], [-2.249, -4.533, -9.49], [-3.825, -7.665, -8.206], [-1.304, -2.744, -8.144], [-3.855, -4.922, -8.143], [-3.78, -0.001, -8.08], [-5.097, -0.001, -7.286], [-5.076, -7.665, -7.29], [-5.209, -2.581, -7.192], [-2.654, -5.085, -7.189], [-4.974, -5.07, -7.158], [-2.417, -2.596, -7.156], [-5.118, -1.291, -6.344], [-2.564, -6.375, -6.344], [-2.54, -1.3, -6.334], [-5.094, -6.366, -6.334], [-5.127, -3.833, -6.288], [-2.569, -3.833, -6.288], [-3.832, -1.287, -5.45], [-6.387, -6.377, -5.451], [-3.826, -6.382, -5.424], [-1.272, -1.273, -5.425], [-3.838, -3.821, -5.392], [-1.283, -3.838, -5.387], [-6.385, -7.664, -4.539], [-3.831, -7.66, -4.52], [-3.838, -2.549, -4.507], [-1.28, -2.548, -4.506], [-6.392, -5.115, -4.508], [-3.834, -5.106, -4.504], [-5.113, -5.114, -3.612], [-5.114, -2.552, -3.612], [-2.557, -5.113, -3.612], [-2.557, -2.551, -3.613], [-2.555, 0.0, -3.626], [0.002, 0.0, -3.627], [-5.11, -3.832, -2.71], [-5.11, -1.278, -2.71], [-2.555, -3.832, -2.71], [-2.555, -1.278, -2.71], [-5.11, -6.387, -2.71], [-2.555, -6.387, -2.71], [-3.832, -6.387, -1.807], [-3.832, -3.832, -1.807], [-6.387, -6.387, -1.807], [-1.278, -3.832, -1.807], [-1.278, -1.278, -1.807], [-3.832, -1.278, -1.807], [-3.832, -5.11, -0.903], [-3.832, -2.555, -0.903], [-6.387, -5.11, -0.903], [-1.278, -2.555, -0.903], [-1.278, 0.0, -0.903], [-3.832, 0.0, -0.903], [0.0, 0.0, 0.0], [-2.555, -5.11, 0.0], [-2.555, 0.0, 0.0], [-5.11, -5.11, 0.0], [-5.11, -2.555, 0.0], [-2.555, -2.555, 0.0], [-2.555, -6.387, 0.903], [-2.555, -3.832, 0.903], [-5.11, -6.387, 0.903], [-5.11, -3.832, 0.903], [-5.11, -1.278, 0.903], [-2.555, -1.278, 0.903], [-3.832, -1.278, 1.807], [-6.387, -6.387, 1.807], [-1.278, -1.278, 1.807], [-3.832, -6.387, 1.807], [-3.832, -3.832, 1.807], [-1.278, -3.832, 1.807], [-3.832, 0.0, 2.71], [-6.387, -5.11, 2.71], [-1.278, 0.0, 2.71], [-3.832, -5.11, 2.71], [-3.832, -2.555, 2.71], [-1.278, -2.555, 2.71], [-2.555, -2.559, 3.603], [-2.555, -0.008, 3.604], [-5.11, -2.552, 3.605], [0.0, -0.0, 3.603], [-2.555, -5.104, 3.604], [-5.11, -5.108, 3.606], [-2.553, -6.387, 4.517], [-2.555, -1.282, 4.521], [-5.11, -1.275, 4.524], [-5.112, -3.829, 4.515], [-5.109, -6.392, 4.514], [-2.558, -3.831, 4.516], [-1.282, -1.298, 5.407], [-3.828, -6.36, 5.401], [-3.827, -1.305, 5.408], [-6.388, -6.366, 5.401], [-6.387, -3.834, 5.417], [-3.84, -3.836, 5.422], [-6.392, -5.109, 6.327], [-3.825, -7.653, 6.323], [-3.827, -0.007, 6.323], [-3.836, -2.566, 6.335], [-1.283, -2.559, 6.326], [-3.835, -5.106, 6.336], [-5.104, -0.236, 7.134], [-5.104, -7.429, 7.134], [-2.554, -5.174, 7.152], [-2.555, -2.492, 7.151], [-5.127, -5.087, 7.342], [-5.128, -2.579, 7.34], [-5.149, -1.162, 8.179], [-5.145, -6.506, 8.179], [-5.146, -3.832, 8.205], [-2.559, -5.396, 8.499], [-2.56, -2.27, 8.498], [-1.668, -3.832, 9.68], [-1.629, -0.866, 9.705], [-6.738, -6.798, 9.707], [-4.175, -5.361, 9.726], [-4.174, -2.303, 9.727], [-3.357, -0.76, 10.814], [-3.357, -6.903, 10.816], [-5.93, -5.36, 10.854], [-0.819, -2.303, 10.854], [-3.367, -3.832, 10.865], [-5.067, -6.906, 12.111], [-5.068, -0.762, 12.109], [-5.082, -3.833, 12.121], [-2.522, -2.302, 12.13], [-2.523, -5.365, 12.129], [-4.224, -2.298, 13.433], [-1.666, -0.766, 13.425], [-6.775, -6.902, 13.426], [-4.224, -5.371, 13.433], [-1.67, -3.834, 13.434], [-0.823, -2.299, 14.522], [-3.377, -0.767, 14.519], [-3.376, -6.9, 14.519], [-5.934, -5.366, 14.521], [-3.384, -3.833, 14.527], [-5.111, -3.832, 16.83], [-2.555, -2.298, 16.829], [-5.108, -0.766, 16.828], [-5.108, -6.9, 16.828], [-2.555, -5.366, 16.829], [-0.828, -2.303, 19.143], [-3.383, -0.77, 19.143], [-3.383, -6.902, 19.143], [-5.938, -5.369, 19.143], [-3.382, -3.836, 19.143], [-4.227, -2.304, 20.234], [-1.672, -0.77, 20.235], [-6.782, -6.903, 20.234], [-4.227, -5.37, 20.234], [-1.672, -3.837, 20.235], [-5.076, -3.836, 21.536], [-2.521, -2.303, 21.536], [-5.076, -0.77, 21.536], [-5.076, -6.902, 21.536], [-2.521, -5.368, 21.536], [-0.814, -2.302, 22.839], [-3.37, -0.769, 22.838], [-3.369, -6.901, 22.838], [-5.925, -5.368, 22.838], [-3.37, -3.835, 22.838], [-4.214, -2.303, 23.931], [-1.659, -0.769, 23.93], [-6.769, -6.901, 23.931], [-4.214, -5.369, 23.93], [-1.659, -3.835, 23.93], [-5.04, -3.843, 26.244], [-2.485, -2.306, 26.243], [-5.04, -0.772, 26.243], [-5.044, -6.904, 26.244], [-2.488, -5.375, 26.244], [-4.216, -2.31, 28.539], [-1.663, -0.768, 28.55], [-6.774, -6.903, 28.55], [-4.22, -5.377, 28.554], [-1.662, -3.846, 28.549], [-0.813, -2.305, 29.634], [-3.372, -0.768, 29.644], [-3.377, -6.903, 29.657], [-5.932, -5.373, 29.657], [-3.372, -3.842, 29.646]]}}], "notes_on_the_results": {"notes": ["the search could add or remove atoms at the chemical potentials given, as if from a reservoir, and the interface energy includes what that gained; had the two crystals been their only source, with pure elements left over, the same cells would give 3.08 J/m², or less if those elements reacted in turn"]}, "run_times": ["structure search with the learned potential PET-MAD, 2 runs (196 to 226 atoms): 1,182 to 1,408 s each on 16 vCPUs (AMD EPYC, Intel Xeon).", "r²SCAN relaxation in our DFT code (196 atoms): 1,388 s on 16 vCPUs (Intel Xeon).", "r²SCAN single point in our DFT code (196 atoms): 1,095 s on 16 vCPUs (AMD EPYC)."]}